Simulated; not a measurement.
{"formula": "RbNaPoCl6", "space_group": "P312", "property": "refractive index and optical absorption", "method": {"name": "r²SCAN with spin–orbit coupling, by independent particles, with the shift that would give HSE06's gap without the coupling, and without excitons, local fields or phonons", "program": "dft", "known_error": "In our tests it missed 15 measured gaps of compounds of Tl, Pb or Bi by 0.4 eV on average, mostly too low, and eight refractive indices were 4% too high."}, "notes": ["Each transition is smeared by 0.1 eV, which limits how well an onset is placed.", "The remaining notes are on the crystal's structure and ground state.", "Nearly all the compounds of Po from which the hull is built are copies of like elements' compounds, so a missing competing phase is likelier than usual.", "Without spin–orbit coupling, the gap in r²SCAN+rVV10 of a compound of Pb, Bi or Po can be far wider than the real one, as it is in PbTe and Bi₂Te₃.", "With spin–orbit coupling a gap in r²SCAN+rVV10 is usually too narrow, so it needn't be nearer the real one than the gap without."], "structure": {"cell": {"a": 7.021, "c": 6.884}, "sites": [["Rb", "1a", 0, 0, 0], ["Na", "1d", "1/3", "2/3", 0.5], ["Po", "1f", "2/3", "1/3", 0.5], ["Cl", "6l", 0.3792, 0.0165, 0.7203]], "relaxed_in": "r²SCAN+rVV10", "starting_structure": "a guess, made by putting other elements into another crystal's structure, with its cell estimated from like compounds, by learned potentials and a fit to DFT's volumes"}, "values": {"refractive_index_at_long_wavelengths": 1.86, "electronic_permittivity": 3.46, "refractive_index_at_589_nm": 1.96, "refractive_index_at_589_nm_by_polarisation": {"across c": 1.97, "along c": 1.96}, "birefringence_at_long_wavelengths": 0.005, "birefringence_at_589_nm": 0.008, "abbe_number": 9.1, "onset_of_direct_absorption_at_1_per_μm_eV": 3.28, "onset_above_band_gap_eV": 0.01, "onset_of_direct_absorption_at_10_per_μm_eV": 3.29, "direct_absorption_at_589_nm_per_μm": 0, "efficiency_of_an_ideal_solar_cell_0.5_μm_thick_by_direct_absorption_percent": 2.4}, "ground_state": {"method": "r²SCAN+rVV10", "program": "dft", "energy_above_hull_meV_per_atom": 28, "magnetic_order": "none"}, "notes_on_the_results": {"notes": ["Every transition is moved up by 0.53 eV, which without the coupling would make the least direct gap 4.60 eV, as in HSE06. The coupling narrows r²SCAN's least direct gap by 1.33 eV, to 2.75 eV, which the shift makes 3.28 eV. It narrows r²SCAN's band gap by 1.33 eV, and the same change turns the 4.60 eV in HSE06 into 3.27 eV.", "Up to 10 eV, the mean ε₂, smoothed by 0.1 eV, has peaks of 4.6 at 3.5 eV, 5.3 at 4.8 eV, 4.5 at 5.6 eV and 6.2 at 6.9 eV.", "Without the coupling, by the same functional and shift, absorption would reach 1 per μm at 4.60 eV, which is at its band gap of 4.60 eV; the index at 589 nm would be 1.88; the Abbe number would be 17.8; a film's efficiency would be 0.0%."]}, "run_times": {"this_property": ["r²SCAN single point, 2 runs (9 atoms): 16 s (4×4×4 k-mesh) and 17 s (150 k-points) on 4 vCPUs (Intel Xeon).", "r²SCAN single point with band energies, 3 runs (9 atoms, 4×4×4 k-mesh): from 20 s (bands at 6 k-points) to 51 s (bands at 35 k-points) on 4 vCPUs (Intel Xeon), summing to 1.8 min.", "HSE06 single point with band energies (9 atoms, 3×3×3 k-mesh, bands at 6 k-points): 56 s on 16 vCPUs (Intel Xeon).", "r²SCAN+SOC single point with band energies (9 atoms, 4×4×4 k-mesh, with a search for the band edges over many further k-points): 68 s on 16 vCPUs (AMD EPYC).", "r²SCAN+SOC single point with independent-particle optics (9 atoms, 4×4×4 k-mesh, 16×16×16 k-mesh for the optics, 104 empty bands): 39 min on 16 vCPUs (Intel Xeon).", "r²SCAN single point with independent-particle optics (9 atoms, 4×4×4 k-mesh, 16×16×16 k-mesh for the optics, 52 empty bands): 5.2 min on 16 vCPUs (Intel Xeon).", "r²SCAN single point with independent-particle optics (9 atoms, 4×4×4 k-mesh, 52 empty bands, k·p interpolation between the k-points): 8.1 min on 4 vCPUs (Intel Xeon).", "Together these used 13 vCPU-hours."]}}